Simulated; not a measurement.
{"formula": "AgCu2MgO2(SeO4)2", "space_group": "P1", "property": "band gap", "method": {"name": "HSE06, without phonons or spin–orbit coupling", "program": "dft", "known_error": "In our tests on nine magnetic oxides of copper, HSE06's gap was always wider than the measured one, by 1.4 eV on average."}, "notes": ["Whether the gap is direct is judged in the zone of the magnetic cell, which is twice as large as the crystal's primitive cell and folds its bands.", "HSE06 can hold up moments and open a false gap in a compound of more than divalent copper that is really a metal.", "The remaining notes are on the crystal's structure and ground state.", "r²SCAN binds monovalent Cu in oxides too weakly against divalent Cu and the metal, by about 0.1 eV for each Cu atom in our test against measurement. So it makes Cu₂O unstable against CuO and Cu, though the real one is stable.", "r²SCAN can choose the wrong magnetic order, or give one to a crystal that really has none."], "caution": "The crystal's structure or ground state is in some doubt; see the notes after the results.", "values": {"band_gap_eV": 1.79, "gap_type": "direct", "least_direct_gap_eV": 1.79, "sizes_of_the_largest_moments_within_atomic_spheres_μB": {"Cu": 0.73}}, "structure": {"cell": {"a": 5.758, "b": 5.945, "c": 7.307, "alpha": 101.89, "beta": 100.67, "gamma": 113.95}, "sites": [["Ag", "1a", 0, 0, 0], ["Cu", "1a", 0.0933, 0.1413, 0.5744], ["Cu", "1a", 0.5907, 0.6344, 0.5561], ["Mg", "1a", 0.0265, 0.5434, 0.3927], ["Se", "1a", 0.506, 0.9392, 0.244], ["Se", "1a", 0.6758, 0.3255, 0.8627], ["O", "1a", 0.2709, 0.4853, 0.5942], ["O", "1a", 0.3163, 0.0814, 0.271], ["O", "1a", 0.3482, 0.1734, 0.8133], ["O", "1a", 0.399, 0.7078, 0.3558], ["O", "1a", 0.4936, 0.8121, 0.0238], ["O", "1a", 0.7752, 0.5667, 0.7606], ["O", "1a", 0.7856, 0.1244, 0.7729], ["O", "1a", 0.8157, 0.1637, 0.3751], ["O", "1a", 0.823, 0.4652, 0.0982], ["O", "1a", 0.9027, 0.7832, 0.5004]], "relaxed_in": "r²SCAN", "starting_structure": "a calculated one from the Materials Project"}, "ground_state": {"method": "r²SCAN", "program": "dft", "energy_above_hull_meV_per_atom": 108, "band_gap_eV": 0.42, "magnetic_order": "antiferromagnetic", "kind_of_order_is_decided_in_this_method": false}, "notes_on_the_results": {"notes": ["The remaining notes are on the crystal's structure and ground state.", "The crystal's relaxation began in space group Cm with 16 atoms in the primitive cell, and didn't keep that symmetry.", "Against the structure on which the magnetic orders were first compared, the lowest one's relaxation strains the crystal by up to 4.7% and shifts atoms by up to 0.51 Å."]}, "run_times": {"this_property": ["HSE06 single point with band energies (32 atoms, 24 k-points, bands at 5 k-points, spin-polarised): 1.8 min on 32 vCPUs (AMD EPYC)."]}}